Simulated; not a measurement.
{"formula": "Ta7Mo", "space_group": "Cmmm", "property": "relaxed structure and formation energy", "method": {"name": "r²SCAN", "program": "dft", "known_error": "On alloys and other crystals with few anions or none in our tests, it missed measured formation enthalpies by 0.05 eV per atom and volumes by 1.5% on average. Its competing phases and elements may have used any of our builds. Put on one zero, their energies agreed within 0.13 meV per atom in nine of ten, but about one magnetic run in fifty ended in another state."}, "notes": ["A learned potential took the relaxation's first steps, and DFT finished it. No distortion of lower symmetry was looked for, except any that an order of spins or orbitals brings, so the crystal may be unstable against one.", "The values with spin–orbit coupling rest on a further run, with no atom moved. All the others leave it out.", "The hull is built from a list of measured and predicted phases of these elements, in the same method. Most of those were relaxed by a learned potential and then loosely by DFT, which in a few left the potential's cell as it was.", "In our tests the cohesive energies of 22 transition metals missed by 0.4 eV per atom on average, and a compound carries its elements' errors in proportion.", "The states at the Fermi level are averaged over about 0.1 eV.", "A label such as Ta1 counts that element's sites, in the structure's order.", "The formation energy is relative to bcc Ta and bcc Mo.", "Our list of phases has no other structure of this formula, so none was compared."], "structure": {"cell": {"a": 6.584, "b": 13.146, "c": 3.273}, "sites": [["Ta", "2a", 0, 0, 0], ["Ta", "4i", 0, 0.2455, 0], ["Ta", "8q", 0.2419, 0.378, 0.5], ["Mo", "2b", 0.5, 0, 0]], "relaxed_in": "r²SCAN", "before_relaxation": {"source": "a calculated one from the Alexandria database", "space_group": "Cmmm", "cell": {"a": 6.575, "b": 13.236, "c": 3.291}, "sites": [["Ta", "2a", 0, 0, 0], ["Ta", "4i", 0, 0.2465, 0], ["Ta", "8q", 0.2431, 0.3777, 0.5], ["Mo", "2b", 0.5, 0, 0]]}}, "values": {"formation_energy_eV_per_atom": -0.05, "energy_above_hull_meV_per_atom": 17, "cohesive_energy_eV_per_atom": 7.72, "band_gap_eV": 0.0, "states_at_fermi_level_per_eV_per_atom": 1.1, "unenhanced_sommerfeld_coefficient_mJ_per_K2_per_mol_of_atoms": 2.6, "density_g_per_cm3": 15.97, "volume_Å3_per_atom": 17.71, "magnetic_order": "none", "formation_energy_with_spin_orbit_eV_per_atom": -0.053, "band_gap_with_spin_orbit_eV": 0.0, "states_at_fermi_level_with_spin_orbit_per_eV_per_atom": 1.13, "dimensions_of_bonding": 3, "is_polar": false, "nearest_neighbours_Å": {"Ta–Mo": 2.79, "Ta–Ta": 2.85}, "neighbours": {"Ta1": "12 Ta (8 at 2.85, 2 at 3.23 and 2 at 3.27 Å) and 2 Mo at 3.29 Å", "Ta2": "13 Ta (8 at 2.86 to 2.87 and 5 at 3.23 to 3.29 Å) and 1 Mo at 3.35 Å", "Ta3": "2 Mo at 2.79 Å and 12 Ta at 2.85 to 3.40 Å", "Mo": "12 Ta (8 at 2.79, 2 at 3.29 and 2 at 3.35 Å) and 2 Mo at 3.27 Å"}, "lowest_mixture_of_other_formulas": [{"formula": "Ta", "space_group": "P-42_1m", "share_of_atoms": 0.562, "formation_energy_eV_per_atom": -0.01, "lies_below_the_elements_reference": true, "structure_is_from": "the Materials Project"}, {"formula": "Ta5Mo2", "space_group": "C2/m", "share_of_atoms": 0.438, "formation_energy_eV_per_atom": -0.141, "structure_is_from": "Alexandria"}], "energy_above_that_mixture_meV_per_atom": 17}, "notes_on_the_results": {"notes": ["The relaxed crystal is itself among the listed phases, one from Alexandria.", "No lower state came from starting with parallel or opposed spins."]}, "run_times": {"relaxation_and_ground_state": ["The learned potential PET-MAD, first guess at the structure, which DFT may not use (8 atoms): 12 s on 4 vCPUs (AMD EPYC).", "r²SCAN single point, 19 runs (8 atoms): from 7 s (224 k-points, light settings) to 51 s (224 k-points, spin-polarised, light settings) on 4 vCPUs, summing to 6.1 min.", "r²SCAN relaxation, 2 runs (8 atoms, 5 steps): 13 s (256 k-points) and 24 s (648 k-points) on 4 vCPUs.", "r²SCAN single point with band energies (8 atoms, 288 k-points, bands at 265 k-points): 32 s on 4 vCPUs (Intel Xeon Platinum 8175M).", "r²SCAN single point with density of states (8 atoms, 150 k-points, 1,200-point k-mesh for the density of states): 22 s on 4 vCPUs (Intel Xeon 6975P-C).", "r²SCAN+SOC single point with density of states (8 atoms, 150 k-points, 1,200-point k-mesh for the density of states): 38 s on 4 vCPUs (AMD EPYC 9R45).", "Together these used 34 vCPU-minutes."]}}